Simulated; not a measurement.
{"formula": "BaRh3BAs", "space_group": "Cmcm", "property": "plasma frequency and Fermi velocity", "method": {"name": "r²SCAN", "program": "The DFT code and BoltzTraP2 26.3.1", "known_error": "In our tests on 28 metals, its plasma frequencies missed the measured ones by 13% in the median and were mostly too high, most of all in the magnets Fe and FeSn, at 1.7 and 2.6 times the measured."}, "notes": ["BoltzTraP2 interpolated the bands from 1128 irreducible k-points. The sums over the Fermi surface are at 300 K, without spin–orbit coupling. The plasma frequency is Drude's, unscreened. All electrons are taken to have one mean free path λ, which isn't calculated. Correlations that make electrons heavier are left out."], "values": {"plasma_frequency_eV": 2.14, "rms_fermi_velocity_1e5_m_per_s": 3.46, "resistivity_times_mean_free_path_1e-16_ohm_m2": 39.4, "lowest_plasma_frequency_eV": 1.47, "highest_plasma_frequency_eV": 2.84, "resistivity_times_mean_free_path_along_best_axis_1e-16_ohm_m2": 24.9, "resistivity_times_mean_free_path_along_worst_axis_1e-16_ohm_m2": 69.4}, "structure": {"cell": {"a": 5.848, "b": 12.547, "c": 5.83}, "sites": [["Ba", "4c", 0, 0.2491, 0.25], ["Rh", "4c", 0, 0.6995, 0.25], ["Rh", "8e", 0.2572, 0, 0], ["B", "4c", 0, 0.538, 0.25], ["As", "4c", 0, 0.8941, 0.25]], "relaxed_in": "r²SCAN", "starting_structure": "a calculated one from the Alexandria database"}, "ground_state": {"method": "r²SCAN", "program": "dft", "energy_above_hull_meV_per_atom": 82, "magnetic_order": "none"}, "notes_on_the_results": {"notes": ["The plasma frequency is 2.84 eV along c, 1.90 along a and 1.47 along b, with a root mean square of 2.14. On their own k-mesh, these sums have 0.26 states per eV and atom at the Fermi level.", "The resistivity times λ is 24.9 × 10⁻¹⁶ Ω m² along c, 46.5 along a and 69.4 along b, with a harmonic mean of 39.4."]}, "run_times": {"this_property": ["r²SCAN single point with band energies, 7 runs (12 atoms, 200 k-points): from 18 s (bands at 69 k-points) to 55 s (bands at 1,128 k-points) on 16 vCPUs, summing to 3.8 min.", "BoltzTraP2, band interpolation and Boltzmann transport, 4 runs (12 atoms, 5 bands): from 2 s (69 irreducible k-points) to 8 s (1,128 irreducible k-points) on 4 vCPUs (AMD EPYC), summing to 15 s.", "Together these used 62 vCPU-minutes."]}}